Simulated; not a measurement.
{"formula": "MnZn6", "space_group": "R-3m", "property": "magnetic moments under pressure", "method": {"name": "r²SCAN, from cells of slightly less and more volume with the shape and atoms relaxed, at 0 K", "program": "dft", "known_error": "In our tests of r²SCAN on three strongly magnetic metals, the net moment's fall with pressure was within 12% of the measured one in two of them, but three times too small in YFe₂, and in 29 crystals whose d ln m/d ln V was 1 or more, another meta-GGA found no magnetic order in half, and typically differed by a factor of two in the rest."}, "notes": ["The remaining notes are on the crystal's structure and ground state.", "r²SCAN can give a metal moments that are too large, or that the real one lacks, and can choose the wrong order."], "values": {"log_moment_slope_with_log_volume": 0.56, "hydrostatic_bulk_modulus_GPa": 85.9}, "structure": {"cell": {"a": 4.205, "c": 20.365}, "sites": [["Mn", "3a", 0, 0, 0], ["Zn", "6c", 0, 0, 0.1302], ["Zn", "6c", 0, 0, 0.2543], ["Zn", "6c", 0, 0, 0.386]], "relaxed_in": "r²SCAN", "starting_structure": "a calculated one from the Alexandria database"}, "ground_state": {"method": "r²SCAN", "program": "dft", "energy_above_hull_meV_per_atom": 12, "magnetic_order": "antiferromagnetic"}, "notes_on_the_results": {"notes": ["With 2% less and more volume (steps of 0.02 in ln V), and the shape and atoms relaxed, in the same magnetic order, the pressure changes by +1.80 and −1.64 GPa, which is a bulk modulus of 85.9 GPa. Each 1% of volume changes a by 0.32% and c by 0.36%.", "The integral of the spin density's size, which is 0.62 μB per atom, changes by −1.15% when squeezed and by +1.09% when stretched, so d ln m/d ln V is 0.56."]}, "run_times": {"this_property": ["r²SCAN relaxation in a fixed cell, 5 runs (14 atoms, 432 k-points, spin-polarised): from 9 s (1 step) to 28 s (4 steps) on 16 vCPUs, summing to 1.9 min."]}}